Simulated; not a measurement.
{"formula": "Li2ScPaSe4", "space_group": "P2/m", "property": "Bader charges", "method": {"name": "r²SCAN, with Bader's analysis of the density", "program": "our DFT code", "known_error": "In our tests on over 100 crystals, our DFT code's and VASP's mean charges of an element differed by 0.01 e in the median, and by about 0.3 e at most, in perchlorates, where our DFT code's match a calculation with all the electrons."}, "notes": ["A Bader charge is not an oxidation state: in a salt it's usually smaller, and in an alloy it also counts how the atoms share the space.", "Our own script averages the atoms' charges, and gives any maximum of the density on a bond between two like atoms of a non-metal or metalloid to those atoms.", "Electrons between the atoms, as in an electride, count as an atom's unless the density has a maximum there.", "The values leave out spin–orbit coupling.", "The remaining notes are on the crystal's structure and ground state.", "Few compounds of Pa have been made, so a missing competing phase is likelier than usual.", "A partly filled 5f shell has several states in r²SCAN, and a calculation can end in one that is up to 0.1 eV per atom above the lowest, with another gap and another ranking of the magnetic orders.", "r²SCAN puts the filled 5f levels of protactinium too high and the empty ones too low, which can close a gap.", "r²SCAN can give a metal moments that are too large, or that the real one lacks, and can choose the wrong order."], "caution": "The crystal's structure or ground state is in some doubt; see the notes after the results.", "values": {"mean_charges_e": {"Li": 0.91, "Sc": 1.72, "Pa": 1.9, "Se": -1.36}, "mean_basin_volumes_Å3": {"Li": 4.0, "Sc": 11.4, "Pa": 21.6, "Se": 34.0}}, "structure": {"cell": {"a": 6.895, "b": 3.909, "c": 6.935, "beta": 108.63}, "sites": [["Li", "1a", 0, 0, 0], ["Li", "1e", 0.5, 0.5, 0], ["Sc", "1f", 0, 0.5, 0.5], ["Pa", "1g", 0.5, 0, 0.5], ["Se", "2m", 0.2374, 0, 0.7455], ["Se", "2n", 0.2332, 0.5, 0.2407]], "relaxed_in": "r²SCAN", "starting_structure": "a calculated one from the Alexandria database"}, "ground_state": {"method": "r²SCAN", "program": "our DFT code", "energy_above_hull_meV_per_atom": 36, "magnetic_order": "antiferromagnetic"}, "notes_on_the_results": {"notes": ["The remaining notes are on the crystal's structure and ground state.", "The ground state's moments on protactinium are the spins alone, without the orbital moments that spin–orbit coupling brings. The real moments on protactinium, and their order, may be quite different, or they may vanish.", "Spin–orbit coupling takes the ground state's density of states at the Fermi level from 0.37 to 0.44 per eV per atom."]}, "run_times": {"this_property": ["Our DFT code, r²SCAN single point with Bader charges (16 atoms, 252 k-points, spin-polarised): 64 s on 16 vCPUs (Intel Xeon)."]}}